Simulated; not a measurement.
{"material": "amorphous SiO₂/largely crystalline HfO₂ with an oxide layer of 50% B and 50% Y", "family": "dipole layers between amorphous silica and largely crystalline hafnia", "design": {"dopant": "B", "codopant": "Y", "share": 50}, "added_cations_1e14_per_cm2": {"B": 3.63, "Y": 3.63}, "method": "Learned potentials made this structure. NEP89 quenched the two films, and PET-MAD relaxed them, and then, with every mass set to 25 u, melted the middle of the stack at 5000 K, held it at 3200 K for 4.5 ps, cooled it to 1400 K in 9 ps and then to 100 K, and relaxed it. r²SCAN at 500 eV (PAW, Γ point, dipole correction) then relaxed it for up to 12 steps, towards 0.12 eV/Å. Atoms tagged 0 stayed where the potentials put them, and those tagged 2 moved as one body. The undoped stacks' and crystalline oxides' values were calculated beforehand in the DFT code, with the same PAW files. A threshold shift is the vacuum step of a blank, which is the same stack with a layer of HfO₂, less this stack's.", "check_against_measurements": "This method missed its check: for six elements, differences between mean shifts were 0.32 V off, where 0.25 was allowed and predicting no change gives 0.44. That supports a large change's direction, and not its size. The other quantities are unchecked. No measured shift was compared for B. Measured with Y alone, in other stacks: −0.14 V for 0.1 nm of its oxide, and −0.22 V for 0.7 nm (Zheng et al., IEEE Transactions on Electron Devices, 2022).", "limits": "There is no silicon channel, gate metal or fixed charge, and the layer was put at the interface by hand. The potentials have no explicit long-range electrostatics. PET-MAD's energies favour large dipoles more than r²SCAN's do, so it probably exaggerates differences between layers. The slab's free faces can set its gap. The melt's height is fixed by an assumed volume for each oxide, which the added thickness mostly repeats.", "note": "This is one small glass. Its step scatters from glass to glass by 0.6 to 1.2 V, depending on the layer, so only the mean of many is a prediction. A state's shares are as the DFT code divides it among the atoms, and another division would give other shares.", "zero_of_the_shifts": "The blank only adds HfO₂ to HfO₂, which should shift nothing, yet its vacuum step lies 0.26 ± 0.05 V from that of the stack with no layer, for an unknown cause. So the zero of these shifts is unsure by about that much, and those from the blank were mostly more negative than the measured ones. This layer's mean shift is negative from the blank and positive from the stack with no layer, so the calculation doesn't show which way it moves a threshold.", "threshold_shift_of_all_cells_V": {"mean": -0.194, "standard_error": 0.08, "cells": 128, "mean_from_the_stack_with_no_layer": 0.071}, "r2SCAN": {"vacuum_step_hafnia_less_silica_eV": -2.898, "slab_gap_eV": 3.36, "highest_filled_state_shares": {"O": 0.95, "Si": 0.02, "Hf": 0.0, "Y": 0.03, "B": 0.0}, "lowest_empty_state_shares": {"O": 0.4, "Si": 0.0, "Hf": 0.6, "Y": 0.0, "B": 0.0}, "threshold_shift_V": 1.28, "largest_force_left_eV_per_angstrom": 0.645, "dopants": {"B": {"effective_coordination_number": 2.98, "oxygen_bond_angstrom": 1.367, "share_of_its_oxygens_on_Si": 0.18, "share_of_its_oxygens_on_Hf": 0.82}, "Y": {"effective_coordination_number": 4.44, "oxygen_bond_angstrom": 2.205, "share_of_its_oxygens_on_Si": 0.75, "share_of_its_oxygens_on_Hf": 0.31}}, "Si_O_Si_bridges": 41, "oxygens_on_one_Si": 14, "O_O_bonds": 0}, "structure_from_the_learned_potentials": {"cell_angstrom": [10.5, 10.5, 29.0], "elements": "O O O O Si O Si O O O O O Si O O Si Si Si O Si Si O O O Si O Si O O Si O O O Si O O O O O Si Si O O Si O O O O O Si Si O O O O O O Si Si O Si O O O Si Si O O Si O O Si O O Hf Hf O O O O O O O O O Hf Hf O Hf O Hf Hf Hf Hf O O Hf O Hf O O O O O O O O Hf Hf O Hf Hf Hf O O O Hf O O O O O O Hf O Hf O O O O O O Hf Hf O O O Hf O O O O Hf Hf O Y B O O O B Y O O O Y O O Y O B B O O", "tags": "10110000110111101011100100001110110111110001000101110100000011100101001011211212112221121211122221221211121222221122222121121111121221211112221211111111111111111111", "positions_angstrom": [[2.82, 0.874, 10.43], [8.443, 6.073, 7.872], [6.989, 10.143, 14.161], [6.506, 5.725, 13.281], [9.724, 2.888, 8.353], [2.887, 0.908, 8.057], [4.263, 3.494, 7.025], [10.034, 6.24, 5.862], [0.918, 9.334, 10.08], [9.306, 8.076, 12.565], [4.219, 4.968, 6.358], [9.558, 6.482, 10.39], [3.678, 1.65, 9.236], [5.518, 0.409, 12.09], [3.071, 6.06, 10.861], [7.697, 0.242, 5.883], [7.976, 5.681, 13.997], [8.454, 5.959, 6.238], [9.262, 0.506, 11.962], [3.054, 3.14, 13.116], [5.692, 0.472, 13.742], [3.634, 6.554, 8.22], [2.22, 6.694, 6.056], [2.478, 9.609, 12.217], [1.938, 1.7, 6.971], [7.77, 4.581, 5.648], [6.352, 8.117, 6.142], [4.83, 7.526, 5.998], [7.553, 4.818, 10.034], [8.922, 1.815, 11.098], [9.175, 5.491, 12.889], [3.028, 2.708, 6.269], [8.922, 8.808, 9.027], [8.846, 5.449, 9.337], [8.655, 2.882, 7.166], [9.392, 1.828, 9.532], [7.847, 4.2, 14.725], [4.25, 10.283, 14.192], [4.493, 3.658, 12.576], [2.788, 10.495, 13.535], [7.491, 9.409, 8.526], [9.236, 10.458, 5.439], [0.541, 7.594, 7.956], [2.402, 9.774, 10.61], [6.641, 9.567, 5.41], [3.904, 3.24, 8.618], [10.012, 4.357, 8.988], [6.809, 9.918, 9.911], [6.643, 8.289, 7.725], [3.864, 7.088, 9.767], [9.836, 6.722, 11.966], [5.191, 1.337, 9.598], [7.672, 0.173, 7.517], [3.382, 8.646, 9.932], [0.144, 10.117, 7.724], [0.609, 8.67, 5.555], [5.844, 3.1, 6.854], [0.024, 8.908, 8.804], [0.727, 7.261, 6.356], [7.322, 1.73, 5.33], [2.297, 5.781, 12.266], [5.698, 1.965, 14.394], [5.373, 6.838, 10.198], [1.306, 0.767, 5.799], [0.179, 10.134, 6.094], [6.229, 0.724, 10.678], [0.671, 2.4, 7.772], [0.926, 6.586, 12.28], [3.73, 6.478, 6.622], [7.495, 7.1, 5.596], [7.275, 1.917, 10.977], [7.357, 3.101, 6.237], [7.741, 4.75, 18.961], [4.888, 0.212, 18.029], [7.416, 7.172, 23.241], [0.821, 3.632, 19.547], [2.336, 10.415, 17.83], [8.563, 1.922, 23.669], [2.685, 7.216, 18.022], [8.89, 3.674, 21.856], [7.364, 1.88, 19.236], [2.23, 2.036, 19.371], [3.313, 5.418, 23.667], [0.916, 3.669, 21.664], [0.877, 8.922, 23.622], [1.046, 0.227, 19.557], [0.766, 0.32, 16.132], [8.565, 8.92, 23.67], [6.293, 3.522, 19.519], [6.164, 3.674, 21.657], [3.851, 5.525, 17.935], [3.664, 1.892, 18.059], [1.256, 6.994, 19.542], [7.416, 3.672, 23.243], [3.319, 8.926, 23.666], [6.123, 8.924, 23.611], [4.755, 8.924, 22.136], [3.967, 5.849, 15.832], [10.007, 8.923, 22.147], [3.318, 1.923, 23.665], [3.243, 6.156, 13.564], [3.635, 3.672, 21.848], [8.545, 6.803, 15.016], [7.437, 9.259, 19.012], [2.328, 5.155, 19.335], [3.639, 7.173, 21.856], [2.8, 3.819, 17.113], [4.755, 1.924, 22.136], [7.419, 0.171, 23.243], [0.874, 1.924, 23.624], [10.006, 1.923, 22.148], [2.168, 3.671, 23.246], [6.268, 0.316, 19.54], [9.266, 5.389, 17.217], [8.888, 7.175, 21.851], [6.118, 5.423, 23.613], [2.168, 7.172, 23.247], [6.165, 7.171, 21.655], [0.918, 7.175, 21.662], [5.172, 5.516, 19.824], [3.638, 0.175, 21.849], [2.271, 8.909, 19.875], [5.064, 3.563, 17.912], [2.173, 0.172, 23.248], [2.366, 1.797, 16.206], [6.317, 7.303, 19.489], [10.369, 5.438, 20.021], [10.347, 1.894, 20.105], [4.861, 1.936, 19.988], [0.871, 5.427, 23.615], [9.965, 8.97, 16.036], [8.561, 5.425, 23.666], [4.752, 5.422, 22.138], [3.656, 8.936, 18.43], [6.122, 1.925, 23.61], [8.102, 6.989, 18.46], [5.139, 7.34, 17.941], [10.377, 6.9, 15.899], [5.034, 8.908, 20.013], [8.891, 0.172, 21.857], [0.917, 0.171, 21.667], [6.166, 0.172, 21.656], [9.268, 8.888, 18.189], [10.002, 5.426, 22.142], [10.232, 0.159, 17.994], [9.74, 3.237, 13.928], [2.982, 6.269, 14.939], [10.206, 8.936, 19.966], [0.129, 7.37, 17.894], [9.486, 3.075, 11.9], [10.138, 4.337, 16.841], [5.863, 5.085, 11.199], [10.037, 1.294, 14.991], [0.003, 3.414, 17.729], [1.699, 9.992, 14.621], [9.016, 9.841, 13.688], [2.585, 1.603, 13.133], [0.124, 4.595, 15.598], [5.529, 4.038, 14.576], [3.106, 3.564, 14.745], [2.651, 3.114, 15.96], [8.421, 5.665, 18.269], [1.939, 4.157, 12.48], [1.76, 6.77, 15.33]]}, "structure_after_r2SCAN": {"cell_angstrom": [10.5, 10.5, 29.0], "elements": "O O O O Si O Si O O O O O Si O O Si Si Si O Si Si O O O Si O Si O O Si O O O Si O O O O O Si Si O O Si O O O O O Si Si O O O O O O Si Si O Si O O O Si Si O O Si O O Si O O Hf Hf O O O O O O O O O Hf Hf O Hf O Hf Hf Hf Hf O O Hf O Hf O O O O O O O O Hf Hf O Hf Hf Hf O O O Hf O O O O O O Hf O Hf O O O O O O Hf Hf O O O Hf O O O O Hf Hf O Y B O O O B Y O O O Y O O Y O B B O O", "tags": "10110000110111101011100100001110110111110001000101110100000011100101001011211212112221121211122221221211121222221122222121121111121221211112221211111111111111111111", "positions_angstrom": [[2.851, 0.829, 10.415], [8.443, 6.073, 7.872], [7.016, 10.098, 14.095], [6.395, 5.574, 13.11], [9.724, 2.888, 8.353], [2.887, 0.908, 8.057], [4.263, 3.494, 7.025], [10.034, 6.24, 5.862], [0.946, 9.294, 10.07], [9.898, 7.765, 12.992], [4.219, 4.968, 6.358], [9.284, 6.522, 10.442], [3.688, 1.647, 9.226], [5.482, 0.369, 12.087], [3.269, 5.892, 10.648], [7.697, 0.242, 5.883], [7.826, 5.544, 13.863], [8.454, 5.959, 6.238], [9.27, 0.342, 11.763], [3.144, 2.9, 12.864], [5.662, 0.355, 13.735], [3.634, 6.554, 8.22], [2.22, 6.694, 6.056], [2.575, 9.412, 12.115], [1.938, 1.7, 6.971], [7.77, 4.581, 5.648], [6.352, 8.117, 6.142], [4.83, 7.526, 5.998], [7.498, 4.651, 9.919], [8.936, 1.705, 10.98], [9.074, 5.345, 12.802], [3.028, 2.708, 6.269], [8.924, 8.825, 9.053], [8.778, 5.4, 9.318], [8.655, 2.882, 7.166], [9.334, 1.749, 9.422], [7.728, 4.065, 14.598], [4.287, 10.032, 14.153], [4.616, 3.396, 12.413], [2.86, 10.276, 13.433], [7.491, 9.409, 8.526], [9.236, 10.458, 5.439], [0.541, 7.594, 7.956], [2.453, 9.72, 10.535], [6.641, 9.567, 5.41], [3.904, 3.24, 8.618], [10.012, 4.357, 8.988], [6.783, 9.9, 9.91], [6.643, 8.289, 7.725], [3.986, 7.1, 9.695], [9.895, 6.502, 11.94], [5.201, 1.361, 9.611], [7.672, 0.173, 7.517], [3.442, 8.633, 9.831], [0.144, 10.117, 7.724], [0.609, 8.67, 5.555], [5.844, 3.1, 6.854], [0.024, 8.908, 8.804], [0.727, 7.261, 6.356], [7.322, 1.73, 5.33], [2.379, 5.46, 11.92], [5.546, 1.796, 14.478], [5.49, 6.904, 10.158], [1.306, 0.767, 5.799], [0.179, 10.134, 6.094], [6.211, 0.699, 10.685], [0.671, 2.4, 7.772], [0.941, 6.098, 11.811], [3.73, 6.478, 6.622], [7.495, 7.1, 5.596], [7.291, 1.851, 11.025], [7.357, 3.101, 6.237], [7.785, 4.689, 18.41], [4.943, 0.169, 17.532], [7.463, 7.142, 22.73], [0.897, 3.613, 19.035], [2.408, 10.442, 17.405], [8.611, 1.892, 23.158], [2.727, 7.191, 17.56], [8.937, 3.643, 21.345], [7.394, 1.842, 18.716], [2.297, 1.998, 18.944], [3.361, 5.388, 23.155], [0.964, 3.639, 21.152], [0.924, 8.891, 23.11], [1.099, 0.207, 19.088], [0.755, 0.326, 15.793], [8.612, 8.89, 23.158], [6.334, 3.492, 18.968], [6.212, 3.644, 21.145], [3.865, 5.499, 17.532], [3.695, 1.817, 17.594], [1.256, 7.006, 19.018], [7.464, 3.642, 22.731], [3.367, 8.895, 23.154], [6.171, 8.893, 23.099], [4.803, 8.894, 21.625], [3.958, 5.755, 15.471], [10.055, 8.892, 21.636], [3.366, 1.892, 23.154], [3.232, 5.935, 13.228], [3.683, 3.642, 21.337], [8.3, 6.694, 14.866], [7.444, 9.196, 18.533], [2.357, 5.178, 18.936], [3.687, 7.142, 21.345], [2.715, 3.805, 16.801], [4.802, 1.894, 21.624], [7.466, 0.14, 22.731], [0.922, 1.893, 23.113], [10.054, 1.893, 21.637], [2.216, 3.64, 22.735], [6.313, 0.281, 19.024], [9.42, 5.392, 16.793], [8.936, 7.145, 21.34], [6.166, 5.393, 23.102], [2.216, 7.142, 22.736], [6.213, 7.14, 21.143], [0.965, 7.145, 21.151], [5.217, 5.457, 19.336], [3.686, 0.145, 21.338], [2.322, 8.889, 19.39], [5.105, 3.519, 17.342], [2.221, 0.141, 22.736], [2.188, 1.826, 15.854], [6.371, 7.284, 18.984], [10.379, 5.406, 19.499], [10.402, 1.874, 19.612], [4.899, 1.91, 19.467], [0.919, 5.396, 23.103], [9.811, 8.954, 15.616], [8.609, 5.395, 23.154], [4.8, 5.391, 21.627], [3.698, 8.896, 17.937], [6.17, 1.895, 23.098], [8.206, 6.94, 18.07], [5.189, 7.296, 17.467], [10.311, 6.959, 15.274], [5.067, 8.876, 19.517], [8.939, 0.142, 21.345], [0.965, 0.141, 21.156], [6.214, 0.141, 21.145], [9.28, 8.825, 17.699], [10.05, 5.395, 21.63], [10.258, 0.108, 17.577], [9.571, 3.088, 13.756], [2.957, 6.132, 14.575], [10.249, 8.868, 19.485], [0.2, 7.411, 17.342], [9.6, 2.942, 11.736], [10.195, 4.294, 16.402], [5.777, 5.004, 11.021], [9.948, 1.121, 14.624], [-0.018, 3.325, 17.277], [1.728, 9.789, 14.48], [9.002, 9.752, 13.516], [2.682, 1.376, 13.048], [0.159, 4.453, 15.142], [5.456, 3.908, 14.472], [3.038, 3.517, 14.43], [2.524, 3.131, 15.631], [8.537, 5.626, 17.819], [2.114, 3.835, 12.025], [1.748, 6.653, 14.94]]}, "run_times": ["melt and quench of 2 cells with the learned potential PET-MAD, 64 runs (164 atoms): 2,114 to 5,485 s each on 4 vCPUs (AMD EPYC, Intel Xeon).", "r²SCAN relaxation, 128 runs (164 atoms): 118 to 1,173 s each on 16 vCPUs (AMD EPYC, Intel Xeon).", "HSE06 single point, 4 runs (164 atoms): 602 to 1,145 s each on 16 vCPUs (Intel Xeon)."]}